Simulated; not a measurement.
{"formula": "Sc3Cu2Ga2", "space_group": "Immm", "property": "relaxed structure and formation energy", "method": {"name": "r²SCAN", "program": "dft", "known_error": "On alloys and other crystals with few anions or none in our tests, it missed measured formation enthalpies by 0.05 eV per atom and volumes by 1.5% on average. Its competing phases and elements may have used any of our builds. Put on one zero, their energies agreed within 0.13 meV per atom in nine of ten, but about one magnetic run in fifty ended in another state."}, "notes": ["A learned potential took the relaxation's first steps, and DFT finished it. No distortion of lower symmetry was looked for, except any that an order of spins or orbitals brings, so the crystal may be unstable against one.", "The hull is built from a list of measured and predicted phases of these elements, in the same method. Most of those were relaxed by a learned potential and then loosely by DFT, which in a few left the potential's cell as it was.", "In our tests the cohesive energies of 22 transition metals missed by 0.4 eV per atom on average, and a compound carries its elements' errors in proportion.", "The states at the Fermi level are averaged over about 0.1 eV.", "A label such as Sc1 counts that element's sites, in the structure's order.", "The formation energy is relative to hcp Sc (ferromagnetic in r²SCAN, unlike the real metal; the moments lower that metal by about 40 meV per Sc atom), fcc Cu and α-Ga.", "Our list of phases has no other structure of this formula, so none was compared."], "caution": "Some of these results are doubtful; see the notes after them.", "structure": {"cell": {"a": 3.321, "b": 4.224, "c": 17.661}, "sites": [["Sc", "2a", 0, 0, 0], ["Sc", "4j", 0.5, 0, 0.3082], ["Cu", "4i", 0, 0, 0.433], ["Ga", "4j", 0.5, 0, 0.1417]], "relaxed_in": "r²SCAN", "before_relaxation": {"source": "a calculated one from the Alexandria database", "space_group": "Immm", "cell": {"a": 3.36, "b": 4.261, "c": 17.691}, "sites": [["Sc", "2a", 0, 0, 0], ["Sc", "4j", 0.5, 0, 0.308], ["Cu", "4i", 0, 0, 0.4326], ["Ga", "4j", 0.5, 0, 0.1428]]}}, "values": {"formation_energy_eV_per_atom": -0.488, "energy_above_hull_meV_per_atom": 37, "cohesive_energy_eV_per_atom": 4.14, "band_gap_eV": 0.0, "states_at_fermi_level_per_eV_per_atom": 0.56, "unenhanced_sommerfeld_coefficient_mJ_per_K2_per_mol_of_atoms": 1.33, "density_g_per_cm3": 5.38, "volume_Å3_per_atom": 17.7, "magnetic_order": "ferromagnetic", "kind_of_order_is_decided_in_this_method": true, "net_moment_μB_per_formula_unit": 0.52, "dimensions_of_bonding": 3, "is_polar": false, "nearest_neighbours_Å": {"Cu–Cu": 2.37, "Cu–Ga": 2.49, "Sc–Cu": 2.76}, "neighbours": {"Sc1": "8 Cu at 2.94 Å, 4 Ga at 3.00 Å and 2 Sc at 3.32 Å", "Sc2": "2 Cu at 2.76 Å, 5 Ga (4 at 2.83 and 1 at 2.94 Å) and 6 Sc (2 at 3.32 and 4 at 3.38 Å)", "Cu": "1 Cu at 2.37 Å, 2 Ga at 2.49 Å and 6 Sc (2 at 2.76 and 4 at 2.94 Å)", "Ga": "2 Cu at 2.49 Å (116° apart) and 7 Sc (4 at 2.83, 1 at 2.94 and 2 at 3.00 Å)"}, "shortest_distances_of_other_pairs_Å": {"Ga–Ga": 3.32}, "lowest_mixture_of_other_formulas": [{"formula": "ScCuGa", "space_group": "Imm2", "share_of_atoms": 0.571, "formation_energy_eV_per_atom": -0.561, "structure_is_from": "Alexandria"}, {"formula": "Sc3Ga2", "space_group": "I4/mcm", "share_of_atoms": 0.238, "formation_energy_eV_per_atom": -0.643, "structure_is_from": "the Materials Project"}, {"formula": "ScCu", "space_group": "Pm-3m", "share_of_atoms": 0.191, "formation_energy_eV_per_atom": -0.27, "structure_is_from": "the Materials Project"}], "energy_above_that_mixture_meV_per_atom": 37}, "notes_on_the_results": {"notes": ["DFT often gives a metal weak moments that the real one lacks, so this one's may not be real."]}, "run_times": {"relaxation_and_ground_state": ["The learned potential PET-MAD, first guess at the structure, which DFT may not use (7 atoms): 11 s on 4 vCPUs (AMD EPYC).", "r²SCAN single point, 8 runs (7 atoms): from 10 s (80 k-points, spin-polarised) to 72 s (336 k-points, spin-polarised, light settings) on 4 vCPUs (AMD EPYC), summing to 3.2 min.", "r²SCAN single point, 9 runs (spin-polarised): from 16 s (7 atoms, 675 k-points) to 49 s (14 atoms, 144 k-points, light settings) on 16 vCPUs (AMD EPYC), summing to 4.4 min.", "r²SCAN relaxation, 4 runs (7 atoms): from 11 s (400 k-points, 5 steps) to 22 s (675 k-points, spin-polarised, 5 steps) on 16 vCPUs (AMD EPYC), summing to 69 s.", "r²SCAN single point with band energies (7 atoms, 675 k-points, bands at 282 k-points, spin-polarised): 22 s on 16 vCPUs (AMD EPYC).", "Together these used 1.8 vCPU-hours."]}}